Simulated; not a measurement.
{"formula": "Fr2K4Fe2O5", "space_group": "C2/m", "property": "magnetic ground state among collinear orders", "method": {"name": "r²SCAN+U (U = 2.5 eV on Fe)", "program": "dft", "known_error": "On oxides and halides with a U in our tests, it told rightly whether a magnet has a net moment or is an antiferromagnet in 158 of 184, missed measured ordered moments by 0.3 μB on average, and gave an order to 10 of 11 that really have none."}, "notes": ["The moments are spins alone, and a site's is that within a sphere whose radius is about 0.4 of its atom's shortest bond.", "A label such as O2 counts that element's sites, in the structure's order.", "The values with spin–orbit coupling rest on a further run, with no atom moved and the spins started along c. All the others leave it out.", "Nearly all the compounds of Fr from which the hull is built are copies of like elements' compounds, so a missing competing phase is likelier than usual.", "In our tests on oxides, the gap in r²SCAN with a U missed measured ones by 0.5 eV on average, and was about as often too wide as too narrow."], "caution": "Some of these results are doubtful; see the notes after them.", "values": {"magnetic_order": "antiferromagnetic", "kind_of_order_is_decided_in_this_method": true, "net_moment_μB_per_formula_unit": 0.0, "site_moments_μB": {"Fe": [3.2, -3.2], "O2": [0.12, -0.12]}, "with_spin_orbit": {"sizes_of_spin_moments_μB": {"Fe": 3.2}}, "without_it_on_the_same_k_points": {"sizes_of_spin_moments_μB": {"Fe": 3.2}}, "list_of_orders": [{"order": "spins opposed in all of the Fe–Fe pairs at 3.86 Å, all at 5.14 Å, all at 5.20 Å and none at 6.30 Å", "energy_meV_per_magnetic_atom": -61}, {"order": "the ground state's order (spins opposed in all of the Fe–Fe pairs at 3.86 Å, all at 5.14 Å, all at 5.20 Å and all at 6.30 Å)", "energy_meV_per_magnetic_atom": -61}, {"order": "spins opposed in all of the Fe–Fe pairs at 3.86 Å, none at 5.14 Å, none at 5.20 Å and half at 6.30 Å", "energy_meV_per_magnetic_atom": -60}, {"order": "spins opposed in all of the Fe–Fe pairs at 3.86 Å, none at 5.14 Å, all at 5.20 Å and half at 6.30 Å", "energy_meV_per_magnetic_atom": -60}, {"order": "parallel spins", "energy_meV_per_magnetic_atom": 0}]}, "structure": {"cell": {"a": 7.106, "b": 11.266, "c": 7.027, "beta": 91.36}, "sites": [["Fr", "4i", 0.3251, 0, 0.7017], ["K", "4g", 0, 0.2391, 0], ["K", "4h", 0, 0.2222, 0.5], ["Fe", "4i", 0.195, 0, 0.1922], ["O", "2a", 0, 0, 0], ["O", "8j", 0.2161, 0.3514, 0.7315]], "relaxed_in": "r²SCAN+U (U = 2.5 eV on Fe)", "starting_structure": "a guess, made by putting other elements into another crystal's structure, with its cell estimated from like compounds, by learned potentials and a fit to DFT's volumes"}, "ground_state": {"method": "r²SCAN+U", "program": "dft", "energy_above_hull_meV_per_atom": 0}, "notes_on_the_results": {"notes": ["By their coarse meshes of k-points, the list's energies can be several meV off.", "The lowest calculated mixture of competing phases rests on the fitted energy of Fe, with which that metal's compounds are usually off by 0.1 eV for each of its atoms, and seldom by over 0.3. Alloys and other metal-rich compounds of Fe are left out in r²SCAN+U, and one of them might lower the mixture.", "Spins are opposed in all of the Fe–Fe pairs at 3.82 Å and in all at 5.16 Å. The spins form alternating (001) layers, 2.7 to 4.3 Å apart. The pairs that O bridges at over 140° are Fe–O–Fe at 3.82 Å (180°), all opposed.", "This is the lowest state found from 13 collinear starts. The list's distances and energies, per Fe, are from rougher runs with fewer k-points, on the structure relaxed from parallel spins. With the two compared states relaxed and with the full k-points, this state lies 63 meV per Fe below parallel spins. The order that is lowest in the list has no final run to set against this one, so the pattern of the opposed spins is in doubt. The list leaves out further states, from −59 up.", "The electrons with a U may settle in several states, and this is the lowest that a search found in this cell."]}}